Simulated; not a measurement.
{"formula": "Sc4AgAu3", "space_group": "R-3m", "property": "optical response and colour of a metal", "method": {"name": "r²SCAN", "program": "dft", "known_error": "In our tests on 21 metals, its reflectance near 633 nm missed the measured one by 4 percentage points in the median, but by 19 to 28 in copper, TiN and AuAl₂, and in an earlier test by 38 in VN."}, "notes": ["The spectrum is that of independent particles, without local fields or spin–orbit coupling. The free electrons' damping isn't calculated, but taken as 0.1 eV. The transitions between bands are smeared by 0.1 eV, and their lifetimes, which would smooth peaks and dips, are left out.", "A reflectance is a flat surface's at normal incidence, and the colour is that of its mirror reflection in daylight. They and ε are means over polarisations. The film is free-standing and has that mean ε, and the sunlight is AM1.5G. The sphere is far smaller than the wavelength, and a value for a range is a mean over photon energy. The dip is the lowest clear local minimum from 390 to 750 nm, and its place is only rough.", "r²SCAN puts the filled d bands of Au too high, so any transitions from them begin too low, in a true metal by some tenths of an eV.", "The lowest plasmon is taken as the first energy at which ε₁ rises through zero with an ε₂ under 2, or under 5 if that zero is sharp. The strongest peak of energy loss can lie far higher. Over 8 eV ε₁ often grazes zero, so the plasmon can be many eV wide, and another zero could have counted. Its energy hasn't been tested against measurement."], "values": {"unscreened_plasma_energy_of_free_electrons_eV": 4.71, "least_unscreened_plasma_energy_over_polarisations_eV": 4.48, "polarisation_of_plasmon_and_onset": "none, as they are those of the mean ε", "lowest_plasmon_eV": 11.72, "interband_onset_eV": null, "reflectance_percent": {"450 nm": 31, "550 nm": 30, "633 nm": 48, "650 nm": 50}, "permittivity_at_633_nm": {"ε1": -2.9, "ε2": 6.2}, "dip_in_reflectance": {"wavelength_nm": 510, "reflectance_percent": 27}, "interband_ε2": {"0.5 eV": 85, "0.75 eV": 31, "1 eV": 12, "1.25 eV": 7.2, "1.5 eV": 7.0, "2 eV": 5.7, "3 eV": 8.0, "5 eV": 7.4}, "plasmonic_quality_−ε1/ε2_at_633_nm": 0.48, "colour_CIELAB": {"L*": 64, "a*": 15, "b*": 4, "C*": 16}, "sunlight_absorbed_by_an_opaque_piece_percent": 42, "daylight_through_a_10_nm_film_percent": 57, "width_of_hyperbolic_range_eV": 0.0, "absorption_of_a_small_sphere_in_water_um2_per_um3": {"400 to 700 nm": 26, "700 to 1350 nm": 9.5}, "mean_interband_ε2_from_800_to_2500_nm": 23}, "structure": {"cell": {"a": 4.789, "c": 23.562}, "sites": [["Sc", "6c", 0, 0, 0.1268], ["Sc", "6c", 0, 0, 0.3772], ["Ag", "3a", 0, 0, 0], ["Au", "3b", 0, 0, 0.5], ["Au", "6c", 0, 0, 0.2557]], "relaxed_in": "r²SCAN", "starting_structure": "a calculated one from the Alexandria database"}, "ground_state": {"method": "r²SCAN", "program": "dft", "energy_above_hull_meV_per_atom": 3, "magnetic_order": "none"}, "notes_on_the_results": {"notes": ["The free electrons' plasma energy is 4.71 eV (4.8 across c and 4.5 along c). The mean ε₁ first rises through zero at 2.21 eV, but with an ε₂ of 5.3 that is too damped to count as a plasmon. The lowest zero that is sharp, or has little loss, is the plasmon at 11.72 eV.", "Up to 8 eV, the mean ε₂ of the transitions between bands has a local peak of 14 at 5.7 eV. It is already over 1 at 0.3 eV, the lowest energy that is looked at, so no onset is given. A clear window, in which it stays under 1 just above the plasmon, is looked for only where the plasmon lies under 5 eV.", "Between 0.5 and 5 eV, a small sphere of it in water absorbs with its most prominent peak at 2.06 eV, where its cross-section for each volume is 36 μm² per μm³ and ε is −1.9 + 5.5i for the polarisation that absorbs most. The sphere's plasmon needs ε₁ near −3.5 and a small ε₂.", "From 5.71 eV to 5.77 eV, ε₁ is negative for one polarisation and positive for another. But to count as hyperbolic it has to be larger in size than ε₂ in both, and no such range is 0.05 eV wide. Within that stretch it comes nearest at 5.73 eV, where ε is 0.78 + 13i across c and −0.74 + 14i along c."]}, "run_times": {"this_property": ["r²SCAN single point with independent-particle optics (8 atoms, 500 k-points, 127 bands, k·p interpolation between the k-points): 88 s on 4 vCPUs (AMD EPYC)."]}}